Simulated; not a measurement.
{"formula": "Pd(SO4)2·2H2O", "space_group": "P2_1/c", "property": "band gap", "method": {"name": "HSE06, without phonons or spin–orbit coupling, but for the values that name the coupling", "program": "dft", "known_error": "We have no test on such crystals, and in our tests on nine compounds of Pd, Pt or Ir without moments, none an oxide, fluoride or chloride, HSE06 missed the measured gap by 0.3 eV on average, either way."}, "notes": ["If this gap lies between the filled and the empty d levels of Pd, excitations within that shell can absorb light far below it.", "HSE06's band edges were sought on its k-mesh, at points where the ground state's bands lie at or near their edges, and where its own levels pointed to a narrower gap. So a place that symmetry doesn't fix is usually taken from those bands, and is only rough.", "Coordinates of k are in the reciprocal axes of the conventional cell."], "structure": {"cell": {"a": 6.898, "b": 5.488, "c": 9.236, "beta": 107.32}, "sites": [["Pd", "2a", 0, 0, 0], ["H", "4e", 0.2413, 0.1597, 0.463], ["H", "4e", 0.3647, 0.1484, 0.0896], ["S", "4e", 0.2515, 0.726, 0.2932], ["O", "4e", 0.0524, 0.6368, 0.3145], ["O", "4e", 0.1895, 0.7539, 0.62], ["O", "4e", 0.2308, 0.2327, 0.0477], ["O", "4e", 0.315, 0.541, 0.8632], ["O", "4e", 0.4061, 0.5386, 0.3346]], "relaxed_in": "r²SCAN+rVV10", "starting_structure": "a guess, made by putting other elements into another crystal's structure, and relaxing or resizing it with learned potentials"}, "values": {"band_gap_eV": 3.01, "gap_type": "indirect, but nearly direct", "valence_top_at": "near k = (0.21, 0, −0.1)", "conduction_bottom_at": "zone-boundary point k = (0.5, 0, −0.5)", "least_direct_gap_eV": 3.04, "least_direct_gap_at": "near k = (0.37, 0, −0.36)", "band_gap_with_spin_orbit_eV": 3.02}, "ground_state": {"method": "r²SCAN+rVV10", "program": "dft", "energy_above_hull_meV_per_atom": 0, "band_gap_eV": 1.92, "magnetic_order": "none"}, "notes_on_the_results": {"notes": ["The gap with spin–orbit coupling is HSE06's, plus the 0.01 eV that the coupling adds to the gap in r²SCAN on this structure."]}, "run_times": {"this_property": ["HSE06 single point with band energies (34 atoms, 36 k-points, bands at 7 k-points): 55 s on 16 vCPUs (Intel Xeon).", "r²SCAN single point (34 atoms, 36 k-points): 34 s on 4 vCPUs (Intel Xeon).", "r²SCAN single point (34 atoms, 120 k-points): 14 s on 16 vCPUs (Intel Xeon).", "r²SCAN single point with band energies, 3 runs (34 atoms, 36 k-points): from 9 s (bands at 22 k-points) to 23 s (bands at 75 k-points) on 16 vCPUs (Intel Xeon), summing to 42 s.", "r²SCAN+SOC single point with band energies (34 atoms, 36 k-points, with a search for the band edges over many further k-points): 32 s on 16 vCPUs (Intel Xeon).", "Together these used 40 vCPU-minutes.", "Of these, the runs added for a study of the band edges with spin–orbit coupling (methods run: r²SCAN, r²SCAN+SOC) used 26 vCPU-minutes.", "A calculation may also rest on runs that weren't added for it."]}}